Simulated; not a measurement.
{"formula": "YNbGe", "space_group": "P4/nmm", "property": "orbital make-up of the electronic states", "method": {"name": "r²SCAN, with Löwdin's projections of the states", "program": "our DFT code", "known_error": "In our tests on 61 crystals, our DFT code and VASP agreed within 0.05 eV on a centre and 1 point on a share nine times in ten, but another choice of orbitals often changes a share by 10 to 60% of itself, and typically moves a centre by 0.1 eV, or by 0.3 for an early metal's d and 0.7 for a metal's p."}, "notes": ["Our DFT code projects the states on free atoms' orbitals, made orthogonal by Löwdin's method, and our own script averages over energy, so counts and shares are approximate.", "A shell's centre is the mean energy of the middle 80% of its filled states, over all its element's atoms, and its marks are the means around their 10% and 90% points. Its count includes its share of the bonds, so a formally empty shell has one too.", "Energies are from the Fermi level, and states are counted down to −17 eV. A shell may have gaps between its marks, so its centre is a mean and needn't be a level. Weight in a distant band can pull a mark far out, and the centre too.", "Densities of states are of both spins, and are converged to about 5%, except beside narrow peaks and in dips. Those at the Fermi level are averaged over about 0.1 eV, so beside a steep edge they take in its tail.", "The rest of the states lies in shells that aren't named, such as most elements' outer s, or in no orbital, as between the atoms. Most metals' empty p shells aren't projected on, so their neighbours' counts and shares take in part of that weight.", "The d shell of Y is wide enough to take in part of the neighbours' states, so its weight in the filled states and at the Fermi level can be too high.", "The remaining notes are on the crystal's structure and ground state.", "r²SCAN can give a metal moments that are too large, or that the real one lacks, and can choose the wrong order."], "structure": {"origin_choice": 2, "cell": {"a": 4.015, "c": 7.903}, "sites": [["Y", "2c", 0.25, 0.25, 0.353], ["Nb", "2a", 0.75, 0.25, 0], ["Ge", "2c", 0.25, 0.25, 0.758]], "relaxed_in": "r²SCAN", "starting_structure": "a calculated one from the Open Quantum Materials Database"}, "values": {"filled_shells": {"Y 4d": {"electrons_per_atom": 2.0, "centre_eV": -1.85, "lower_mark_eV": -6.2, "upper_mark_eV": -0.4}, "Nb 4d": {"electrons_per_atom": 4.2, "centre_eV": -1.86, "lower_mark_eV": -4.6, "upper_mark_eV": -0.6}, "Ge 4s": {"electrons_per_atom": 1.3, "centre_eV": -8.73, "lower_mark_eV": -9.3, "upper_mark_eV": -6.8}, "Ge 4p": {"electrons_per_atom": 3.1, "centre_eV": -2.54, "lower_mark_eV": -4.0, "upper_mark_eV": -1.0}}, "states_at_the_fermi_level_per_eV_per_atom": 0.32, "mean_states_per_eV_per_atom_in_ranges_from_the_fermi_level": {"−1.5 to 0 eV": 0.89, "−0.3 to 0 eV": 0.4, "0 to 0.3 eV": 0.34, "0 to 1.5 eV": 0.52}, "shares_at_the_fermi_level_percent": {"Nb 4d": 50, "Y 4d": 37, "Ge 4p": 8, "the rest": 5}, "states_at_the_fermi_level_per_eV_per_atom_of_its_element": {"Y 4d": 0.36, "Nb 4d": 0.49, "Ge 4s": 0.005, "Ge 4p": 0.073}}, "ground_state": {"method": "r²SCAN", "program": "our DFT code", "energy_above_hull_meV_per_atom": 0, "magnetic_order": "ferromagnetic"}, "notes_on_the_results": {"notes": ["Within 1.5 eV of the Fermi level the density of states, per eV and atom and averaged over about 0.1 eV, is highest (1.46) at −1.25 eV. It stays above half of that from −1.53 to −0.43 eV, which reaches beyond those 1.5 eV. Within 1.5 eV of the Fermi level it is lowest (0.32) at +0.05 eV."]}, "run_times": {"this_property": ["Our DFT code, r²SCAN single point with density of states (6 atoms, 405 k-points, 2,304-point k-mesh for the density of states, spin-polarised): 22 s on 16 vCPUs (AMD EPYC)."]}}